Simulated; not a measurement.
{"formula": "CuIn2SeS3", "space_group": "P1", "property": "phonon spectrum", "method": {"name": "harmonic phonons by finite displacements in r²SCAN", "program": "The DFT code for the forces and phonopy 4.13 for the dynamical matrices, with our own scripts for the force constants, their interpolation and the sums", "known_error": "In our tests on crystals that r²SCAN makes magnetic metals, the highest optical frequency at Γ, without any longitudinal shift, was typically 4% from the measured one and at worst 19% (12 crystals), but it gave a stable ferromagnet (hcp Co) a large imaginary mode in two programs. Those tests had phonopy's usual interpolation, and not this one, which hasn't been tested against measurement. It's least sure for the softest sound waves, which it can make too stiff or too soft, and so for the displacements, above all in layers, chains or molecules."}, "notes": ["The force constants are from frozen waves at 8 distinct wavevectors, on a superlattice that is at least 10 Å across.", "The electrons are smeared by 0.15 eV, which weakens any anomaly that comes from the Fermi surface.", "The sums over the modes are given whether or not the crystal survives to each temperature, and leave out anharmonicity, thermal expansion, the electrons' part and the spins' part.", "The k-points can move a metal's low modes far: in our tests a denser mesh raised one by half in one metal, and made a large imaginary one real in another.", "The spectrum is that of this magnetic state, and weak moments that the real metal lacks could hide an instability.", "An instability that the Fermi surface causes between the calculated wavevectors could be missed, as could a weak one to a uniform strain.", "The Debye temperature is that of a Debye spectrum with the same mean frequency, and can lie far from the usual one, which rests on the sound waves.", "Wavevectors q are in the reciprocal axes of the conventional cell."], "caution": "The crystal's structure or ground state is in some doubt; see the notes after the results.", "structure": {"cell": {"a": 5.588, "b": 5.335, "c": 6.82, "alpha": 112.93, "beta": 113.13, "gamma": 89.88}, "sites": [["Cu", "1a", 0, 0, 0], ["In", "1a", 0.5069, 0.4831, 0.9938], ["In", "1a", 0.7524, 0.2291, 0.4928], ["Se", "1a", 0.1344, 0.654, 0.7268], ["S", "1a", 0.3534, 0.3514, 0.2422], ["S", "1a", 0.6292, 0.0709, 0.7427], ["S", "1a", 0.9039, 0.8533, 0.2407]], "relaxed_in": "r²SCAN", "starting_structure": "a calculated one from the Open Quantum Materials Database"}, "values": {"has_imaginary_modes": false, "highest_frequency_cm-1": 320, "optical_frequencies_at_gamma_cm-1": [72, 78, 82, 89, 95, 110, 168, 189, 201, 210, 216, 238, 276, 281, 298, 303, 308, 313], "frequencies_at_zone_boundary_cm-1": {"q = (1/2, 1/2, 1/2)": [32, 45, 50, 54, 64, 74, 81, 99, 109, 167, 185, 202, 206, 215, 228, 271, 281, 299, 307, 309, 314], "q = (0, 1/2, 1/2)": [38, 54, 58, 70, 76, 81, 89, 97, 104, 164, 186, 195, 214, 222, 228, 276, 289, 296, 305, 308, 313], "q = (0, 1/2, 0)": [38, 52, 60, 68, 76, 82, 86, 93, 105, 167, 180, 200, 205, 217, 237, 276, 283, 294, 304, 307, 320], "q = (1/2, 0, 0)": [39, 55, 63, 67, 74, 83, 86, 95, 105, 169, 186, 192, 208, 216, 236, 278, 289, 291, 304, 306, 316], "q = (1/2, 1/2, 0)": [39, 49, 50, 54, 66, 70, 85, 94, 113, 172, 181, 194, 212, 215, 232, 275, 285, 296, 300, 309, 316], "q = (1/2, 0, 1/2)": [39, 52, 66, 71, 79, 81, 86, 93, 101, 166, 183, 196, 210, 213, 235, 278, 286, 298, 304, 305, 313], "q = (0, 0, 1/2)": [50, 52, 59, 63, 73, 78, 85, 90, 92, 166, 187, 196, 212, 215, 238, 277, 285, 297, 303, 306, 312]}, "dispersion_cm-1": {"(ζ, 0, 0)": {"ζ = 0": [0, 0, 0, 72, 78, 82, 89, 95, 110, 168, 189, 201, 210, 216, 238, 276, 281, 299, 303, 308, 313], "ζ = 1/8*": [14, 18, 28, 72, 78, 81, 88, 95, 109, 168, 188, 199, 211, 216, 238, 276, 281, 299, 302, 308, 313], "ζ = 1/4*": [27, 35, 51, 70, 77, 81, 88, 95, 107, 168, 187, 196, 210, 217, 237, 277, 283, 297, 301, 308, 314], "ζ = 3/8*": [36, 48, 63, 67, 75, 83, 85, 95, 106, 169, 186, 193, 209, 217, 236, 278, 286, 294, 303, 307, 315], "ζ = 1/2": [39, 55, 63, 67, 74, 83, 86, 95, 105, 169, 186, 192, 208, 216, 236, 278, 289, 291, 304, 306, 316]}, "(0, ζ, 0)": {"ζ = 0": [0, 0, 0, 72, 78, 82, 89, 95, 110, 168, 189, 201, 210, 216, 238, 276, 281, 299, 303, 308, 313], "ζ = 1/8*": [13, 18, 27, 72, 78, 80, 91, 94, 109, 168, 188, 201, 209, 216, 238, 276, 281, 299, 302, 308, 314], "ζ = 1/4*": [25, 35, 50, 67, 78, 81, 88, 94, 107, 167, 185, 201, 207, 216, 238, 277, 280, 299, 301, 308, 316], "ζ = 3/8*": [34, 48, 60, 65, 77, 82, 86, 94, 105, 167, 182, 200, 206, 217, 237, 277, 281, 296, 303, 307, 319], "ζ = 1/2": [38, 52, 60, 68, 76, 82, 86, 93, 105, 167, 180, 200, 205, 217, 237, 276, 283, 294, 304, 307, 320]}, "(0, 0, ζ)": {"ζ = 0": [0, 0, 0, 72, 78, 82, 89, 95, 110, 168, 189, 201, 210, 216, 238, 276, 281, 299, 303, 308, 313], "ζ = 1/8*": [15, 16, 25, 71, 77, 81, 88, 94, 109, 168, 189, 200, 210, 215, 238, 276, 281, 299, 303, 308, 313], "ζ = 1/4*": [29, 31, 48, 69, 74, 80, 86, 93, 104, 167, 188, 198, 211, 215, 238, 277, 283, 299, 302, 306, 313], "ζ = 3/8*": [42, 44, 64, 66, 68, 78, 83, 92, 97, 166, 187, 196, 211, 215, 238, 277, 284, 298, 303, 305, 312], "ζ = 1/2": [50, 52, 59, 63, 73, 78, 85, 90, 92, 166, 187, 196, 212, 215, 238, 277, 285, 297, 303, 306, 312]}}, "density_of_states": {"bin_width_cm-1": 20, "percent_of_modes": [0, 4, 10, 13, 12, 4, 0, 0, 5, 9, 10, 5, 0, 5, 9, 15]}, "mean_frequency_cm-1": 173, "mean_frequency_by_element_cm-1": {"Cu": 133, "In": 117, "Se": 138, "S": 235}, "debye_temperature_of_the_mean_frequency_K": 332, "widest_gap_cm-1": 50, "branch_groups": [{"branches": 9, "range_cm-1": [0, 114], "kinetic_energy_percent": {"In": 48, "Cu": 20, "S": 19, "Se": 14}}, {"branches": 1, "range_cm-1": [164, 172], "kinetic_energy_percent": {"Se": 39, "Cu": 29, "In": 18, "S": 14}}, {"branches": 4, "range_cm-1": [180, 222], "kinetic_energy_percent": {"S": 35, "Se": 34, "In": 18, "Cu": 13}}, {"branches": 1, "range_cm-1": [228, 239], "kinetic_energy_percent": {"S": 58, "Cu": 24, "In": 16}}, {"branches": 6, "range_cm-1": [271, 320], "kinetic_energy_percent": {"S": 86, "In": 11}}], "zero_point_energy_meV_per_atom": 32.2, "vibrational_free_energy_meV_per_atom": {"50 K": 31, "100 K": 26, "200 K": 5, "298 K": -27, "600 K": -168, "1000 K": -413}, "vibrational_entropy_J_per_K_mol_atoms": {"50 K": 5.6, "100 K": 13.7, "200 K": 26.7, "298 K": 35.6, "600 K": 52.4, "1000 K": 64.9}, "isochoric_heat_capacity_J_per_K_mol_atoms": {"50 K": 8.5, "100 K": 15.3, "200 K": 21.4, "298 K": 23.2, "600 K": 24.5, "1000 K": 24.8}, "isochoric_specific_heat_at_298_K_J_per_g_K": 0.347, "mean_on_site_force_constant_N_per_m": {"Cu": 86, "In": 139, "Se": 108, "S": 119}, "rms_displacement_along_one_axis_at_298_K_Å": {"Cu": 0.134, "In": 0.127, "Se": 0.125, "S": 0.127}, "rms_displacement_along_one_axis_at_0_K_Å": {"Cu": 0.053, "In": 0.044, "Se": 0.047, "S": 0.056}, "rms_displacement_by_axis_at_298_K_Å": {"Cu": {"a": 0.127, "b": 0.144, "c": 0.131}, "In": {"a": 0.127, "b": 0.131, "c": 0.121}, "Se": {"a": 0.127, "b": 0.124, "c": 0.133}, "S": {"a": 0.122, "b": 0.133, "c": 0.119}}}, "ground_state": {"method": "r²SCAN", "program": "dft", "energy_above_hull_meV_per_atom": 96, "magnetic_order": "ferromagnetic"}, "notes_on_the_results": {"notes": ["For the interpolation, each force constant is shared among its pair's periodic images, with weights that fall as the seventh power of their distance, and the shares are then adjusted to meet Born and Huang's conditions of rotational invariance and zero stress. That leaves the modes at the superlattice's own wavevectors as they were calculated.", "The zone's boundary is listed only where a wave doubles the cell. The softest mode there has 67% of its kinetic energy on In, 20% on S and 12% on Se. In moves furthest.", "The forces are those of its calculated ferromagnetic order at 0 K.", "The dispersion's lines are in the reciprocal axes of the conventional cell, and run from Γ up to the wave that doubles the primitive cell. A point with * is interpolated, which is least sure for the lowest branches, and can make a real mode imaginary, or an imaginary one real.", "The remaining notes are on the crystal's structure and ground state.", "DFT often gives a metal weak moments that the real one lacks, so this one's may not be real."]}, "run_times": {"this_property": ["r²SCAN single point, 190 runs (spin-polarised): from 35 s (7 atoms, 768 k-points) to 5.5 min (14 atoms, 384 k-points) on 16 vCPUs, summing to 8.4 h.", "phonopy, phonon spectrum and thermal properties from given force constants (7 atoms): 2 s on 4 vCPUs (AMD EPYC).", "phonopy, phonon spectrum and thermal properties from given force constants (7 atoms): 2 s on 1 vCPU (Intel Xeon).", "phonopy, phonon density of states from given force constants (7 atoms): 1 s on 1 vCPU (Intel Xeon).", "phonopy, phonon dispersion from given force constants (7 atoms): 1 s on 1 vCPU (Intel Xeon).", "Together these used 134 vCPU-hours."]}}